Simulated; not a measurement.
{"formula": "SrMn2(P2O7)2", "space_group": "P-1", "property": "Bader charges", "method": {"name": "r²SCAN+U (U = 1.7 eV on Mn), with Bader's analysis of the density", "program": "our DFT code", "known_error": "In our tests on over 100 crystals, our DFT code's and VASP's mean charges of an element differed by 0.01 e in the median, and by about 0.3 e at most, in perchlorates, where our DFT code's match a calculation with all the electrons."}, "notes": ["Sites are numbered by element in the order of the structure's list, and are given only where an element's atoms differ by 0.05 e or more.", "A Bader charge is not an oxidation state: in a salt it's usually smaller, and in an alloy it also counts how the atoms share the space.", "Our own script averages the atoms' charges, and gives any maximum of the density on a bond between two like atoms of a non-metal or metalloid to those atoms.", "The remaining notes are on the crystal's structure and ground state.", "In our tests on oxides, the gap in r²SCAN with a U missed measured ones by 0.5 eV on average, and was about as often too wide as too narrow.", "r²SCAN+U can choose the wrong magnetic order, or give one to a crystal that really has none."], "values": {"mean_charges_e": {"Sr": 1.72, "Mn": 1.98, "P": 3.89, "O": -1.52}, "charges_of_unlike_sites_e": {"Mn1": 2.0, "Mn2": 1.95, "O1": -1.5, "O2": -1.5, "O3": -1.55, "O4": -1.6, "O5": -1.45, "O6": -1.45, "O7": -1.57}, "mean_basin_volumes_Å3": {"Sr": 17.6, "Mn": 7.8, "P": 2.8, "O": 15.2}}, "structure": {"cell": {"a": 4.778, "b": 7.193, "c": 7.953, "alpha": 87.02, "beta": 85.25, "gamma": 71.02}, "sites": [["Sr", "1a", 0, 0, 0], ["Mn", "1b", 0, 0, 0.5], ["Mn", "1e", 0.5, 0.5, 0], ["P", "2i", 0.0284, 0.3776, 0.2411], ["P", "2i", 0.3933, 0.2249, 0.7043], ["O", "2i", 0.0975, 0.1877, 0.342], ["O", "2i", 0.1164, 0.6459, 0.9194], ["O", "2i", 0.1874, 0.1026, 0.7122], ["O", "2i", 0.2007, 0.4503, 0.6556], ["O", "2i", 0.3114, 0.4281, 0.1991], ["O", "2i", 0.3731, 0.8162, 0.4424], ["O", "2i", 0.4883, 0.7757, 0.1228]], "relaxed_in": "r²SCAN+U (U = 1.7 eV on Mn)", "starting_structure": "a guess, made by putting other elements into another crystal's structure, and relaxing or resizing it with learned potentials"}, "ground_state": {"method": "r²SCAN+U", "program": "our DFT code", "energy_above_hull_meV_per_atom": 0, "magnetic_order": "antiferromagnetic"}, "run_times": {"this_property": ["Our DFT code, r²SCAN+U single point with Bader charges (42 atoms, 84 k-points, spin-polarised): 2.2 min on 16 vCPUs (AMD EPYC)."]}}